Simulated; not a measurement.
{"formula": "CaMgAg", "space_group": "Pnma", "property": "electron–phonon coupling and superconductivity", "method": {"name": "Harmonic phonons and their coupling to the electrons by linear response in r²SCAN, without spin–orbit coupling, and then the isotropic Eliashberg equations, with an assumed μ* of 0.13, the conventional value (arXiv:cond-mat/9604124), which we take at the phonons' root mean square energy", "program": "dft", "known_error": "In our tests on 39 superconductors it gave 0.3 to 5.5 times the measured transition temperature, and typically 1.3 times, on 20 its λ was typically 1.5 times the value inferred from experiment, and a few metals that hardly superconduct, or don't, got transitions of up to 12 K."}, "notes": ["The mesh of phonons stands for a supercell 12 Å wide. The electrons' smearing of 0.4 eV, with which the phonons were calculated, can hide a weak charge-density wave. For the sums over the Fermi surface, the phonons and their coupling were interpolated onto a much denser mesh.", "A transition temperature of zero means that none was found down to 0.1 K."], "caution": "Some of these results are doubtful; see the notes after them.", "values": {"electron_phonon_coupling_lambda": 0.24, "lambda_by_the_element_that_moves": {"Ca": 0.07, "Mg": 0.08, "Ag": 0.1}, "three_lowest_branches_share_of_lambda_percent": 21, "most_strongly_coupled_share_of_the_zone_that_gives_half_of_lambda_percent": 46, "superconducting_temperature_K": 0.0, "superconducting_temperature_at_other_mu_star_K": {"0.10": 0, "0.16": 0}, "superconducting_temperature_anisotropic_K": 0.0, "sommerfeld_coefficient_with_phonon_enhancement_mJ_per_K2_per_mol_of_formula_units": 4.5, "states_of_both_spins_at_fermi_level_per_eV_per_atom": 0.51, "plasma_energy_eV": 4.8, "root_mean_square_fermi_speed_1e6_m_per_s": 0.65, "coupling_weighted_logarithmic_mean_phonon_energy_meV": 13, "coupling_weighted_root_mean_square_phonon_energy_meV": 17, "lambda_times_mean_square_phonon_energy_meV2": 71, "phonon_energy_below_which_half_of_lambda_lies_meV": 15, "highest_phonon_energy_meV": 28}, "structure": {"cell": {"a": 7.528, "b": 4.453, "c": 8.883}, "sites": [["Ca", "4c", 0.0358, 0.25, 0.1762], ["Mg", "4c", 0.1374, 0.25, 0.5593], ["Ag", "4c", 0.2651, 0.25, 0.8714]], "relaxed_in": "r²SCAN", "starting_structure": "a calculated one from the Materials Cloud three-dimensional crystals database, as copied in the data set Massive Atomic Diversity"}, "ground_state": {"method": "r²SCAN", "program": "dft", "energy_above_hull_meV_per_atom": 0, "magnetic_order": "none"}, "notes_on_the_results": {"notes": ["With an eighth of the points on the mesh for the Fermi surface, λ comes out within 1%. The full mesh's density of states is within 3% of the converged one. The phonons' own mesh wasn't refined. At q = (0, 0, 0.5), q = (0, 0.5, 0.5), q = (0.5, 0, 0), q = (0.5, 0, 0.5), q = (0.5, 0.5, 0) and q = (0.5, 0.5, 0.5) in the reciprocal axes of the cell that is given, where a distortion would double the primitive cell, the phonons are merely interpolated, so an instability there could be missed."]}, "run_times": {"this_property": ["r²SCAN single point (12 atoms, 45 k-points): 8 s on 4 vCPUs (AMD EPYC).", "r²SCAN single point (12 atoms, 320 k-points): 10 s on 16 vCPUs (AMD EPYC).", "r²SCAN relaxation (12 atoms, 144 k-points, 5 steps): 13 s on 16 vCPUs (AMD EPYC).", "r²SCAN DFPT electron–phonon coupling with its ground state, Boltzmann resistivity and Eliashberg equations (12 atoms, 108 k-points, 4-point q-mesh, 2,048-point fine k- and q-mesh): 80 min on 60 vCPUs (Intel Xeon).", "Together these used 80 vCPU-hours."]}}